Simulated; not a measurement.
{"formula": "Cs2SnBr6", "space_group": "Fm-3m", "property": "relaxed structure and ground state", "method": {"name": "rVV10", "program": "VASP 6.6.1", "in_general": "The crystal is relaxed with density functional theory in VASP, a plane-wave PAW code, using rVV10, a nonlocal van der Waals functional, with spin. DFT starts from a learned potential's guess (PET-MAD or PET-OMat) where that lies near the starting structure, and from the starting structure too where the guess goes far. A few collinear magnetic orders are tried wherever a moment survives, and the relaxation keeps the starting symmetry unless such an order lowers it. All this is at 0 K, for perfectly ordered crystals, without zero-point energy, spin–orbit coupling or a Hubbard U. VASP gives the energies, forces and stresses, and our own optimiser moves the atoms and the cell, with the stress corrected for the finite cutoff."}, "structure": {"cell": {"a": 10.825}, "sites": [["Cs", "8c", 0.25, 0.25, 0.25], ["Sn", "4a", 0, 0, 0], ["Br", "24e", 0.2477, 0, 0]], "relaxed_in": "rVV10", "starting_structure": "a calculated one from the Materials Project", "before_relaxation": {"space_group": "Fm-3m", "cell": {"a": 10.986}, "sites": [["Cs", "8c", 0.25, 0.25, 0.25], ["Sn", "4a", 0, 0, 0], ["Br", "24e", 0.2394, 0, 0]]}}, "values": {"volume_Å3_per_atom": 35.23, "density_g_per_cm3": 4.52, "formation_energy_eV_per_atom": -1.274, "band_gap_eV": 0.77, "least_direct_gap_eV": 0.77, "magnetic_order": "none"}, "notes_on_the_results": {"notes": ["Relaxed Cs₂SnBr₆: space group Fm-3m, 9 atoms in the primitive cell, 35.23 Å³ per atom, 4.52 g/cm³", "Neighbours: Cs has 12 Br at 3.83 Å [CsBr₁₂ cuboctahedron]. Sn has 6 Br at 2.68 Å [SnBr₆ octahedron]. Br has 1 Sn at 2.68 Å and 4 Cs at 3.83 Å.", "Formation energy: −1.274 eV per atom, from bcc Cs (space group Im-3m), grey Sn (space group Fd-3m) and solid Br₂ (space group Cmce).", "Magnetism: no moments survive from a start with parallel spins.", "Band gap (rVV10): 0.77 eV, direct, at Γ."]}, "run_times": {"this_calculation": ["VASP, rVV10 single point (9 atoms, 16 k-points, spin-polarised, light settings): 43 s on 16 vCPUs (AMD EPYC).", "The learned potential PET-OMat, finite-difference Hessian to precondition DFT's relaxation, 3 runs (9 atoms): 12 to 13 s each on 4 vCPUs (AMD EPYC), summing to 37 s.", "VASP, rVV10 relaxation, 3 runs (9 atoms): from 96 s (3×3×3 k-mesh, 3 steps) to 3.5 min (16 k-points, 5 steps) on 16 vCPUs (AMD EPYC), summing to 7.0 min.", "VASP, rVV10 single point with band energies (9 atoms, 4×4×4 k-mesh, bands at 34 k-points): 76 s on 16 vCPUs (AMD EPYC).", "Together these used 2.4 vCPU-hours."]}}